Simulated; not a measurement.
{"property": "capture of carriers at a defect's level", "host": "diamond", "formula": "C", "space_group": "Fd-3m", "defect": "vanadium (V, which isn't a vacancy) on a site of C", "symbol": "V_C", "level": "(+1/0)", "series": ["Capture at the levels of V_C in diamond", "Capture at the (+1/0) level of V_C in diamond, alone and with a neighbouring defect", "Capture at the (+1/0) level of defects on a site of C in diamond", "Capture at the (+1/0) level of V on a group-IV site, in several hosts"], "method": "Every value is calculated by DFT, and not measured, in our plane-wave PAW DFT code. Each is under its method's name: the screened hybrid HSE06; DD-r²SCAN, which is r²SCAN with a share of 1/ε∞ = 0.173 of unscreened exact exchange; the middle-range hybrid HISS; or plain r²SCAN, whose gap is too narrow. The cell has 216 sites, on r²SCAN's lattice, with a shifted 2×2×2 k-mesh and smooth cutoffs centred on 390 eV (HSE06, DD-r²SCAN, HISS and r²SCAN). Each charge's start came from a search of many sites, shapes and spins in r²SCAN and HSE06. HSE06 relaxed those starts. To find two states that a downhill path joins, one charge's structure is then given the other charge and relaxed. Each method relaxed both states at those spins, and followed each along the line through the minima, with closed shells kept unpolarised. Lower electronic states were searched for at both minima's structures, and not at the other points. The points take a looser SCF tolerance than the default, which moved a test's energy by under 0.2 meV. Where the carrier leaves its orbital on the defect, the difference of the two curves is extended as a straight line. Levels have Kumagai and Oba's correction (Phys. Rev. B 89, 195205), and count from that method's own band edges. Cross-sections follow Alkauskas, Yan and Van de Walle (Phys. Rev. B 90, 075202), on each method's anharmonic curves. All take HSE06's electron–phonon coupling with the bands within 26 meV of the edge, uncorrected for the cell's charge, and a point charge's Sommerfeld factor at HSE06's harmonic mean mass. That analysis is by our own code. There is no spin–orbit coupling, dispersion term, vibrational entropy or narrowing of the gap by vibrations.", "lab_check": {"result": "This kind missed most of the marks that were set before it was compared with measurements. Only its levels passed. The figures are HSE06's, mostly for Si, Ge and GaN, and no gate oxide or silicon nitride was checked.", "levels": "Passed in HSE06 and DD-r²SCAN, and missed in the other two. 55 of 57 were found, and missed by 0.13 eV on average (10% of the gap), and by up to 0.67. DD-r²SCAN's missed by 0.13, HISS's by 0.18 and r²SCAN's by 0.28. Differences within a host missed by 0.14 eV, which is 90% of their mean size, though those over 0.2 eV had the right sign in 93% of pairs. The only three in oxides (Ga₂O₃ and ZnO) were all about 0.4 eV too shallow (34 to 71% of their depth). HSE06's gaps of GaN and AlN are 8% too narrow, and the other hybrids' 5 to 16% too wide. Oxides' gaps may be further off.", "relaxation_energies": "Missed. 20 were too large by 0.17 eV on average (53% of the measured mean), as an offset and not a factor, and the other hybrids' were larger still. In GaN about 0.07 eV of that comes from how the measured ones are defined. Changes within a host were good to 28%, and those over 0.1 eV had the right sign in 96% of pairs. Ten phonon energies were 37% too low, largely as they leave out the ions beyond the cell.", "light": "Missed. All 16 energies were too low, by 0.45 eV on average (17%; DD-r²SCAN's missed by 12% and HISS's by 11%) and by up to 1.3 in ZnO, though changes over 0.2 eV within a host all had the right sign. Ten widths in GaN were within 11% on average, but their order was unreliable.", "cross_sections": "Missed badly. 30 of 44 got a value. The 16 that release under three times their relaxation energy were off by a median factor of 10, and by up to 10⁵. The other 14 were off by a median factor of about 6,000, and by up to 10¹⁰ or more, nearly all too low, as were all 7 at attractive centres.", "barriers": "Missed. The cross-sections' own had a value for only 11, which missed by 0.02 eV on average, or as much as their size. Of the 16 classical barriers on the curves, 8 were under 0.1 eV, and the rest were 0.12 to 2.3 eV. So a high barrier or a small cross-section here doesn't show that the real capture is slow."}, "known_error": "A random sample, of 69 levels of 25 defects, was repeated in HSE06 in a cell about twice as large, at one k-point. In gaps over 2 eV the levels moved by 0.3% of the gap on average, the relaxation energies by 1.5% of their mean and the barriers by 5% of theirs. In narrower gaps those were 1.3%, 7% and 27%, the last mostly in a few cases. Cross-sections typically moved under twofold, but at worst by over 10⁵ (in Ge). By the later, fuller set of those repeats, about one in nine distances between the minima, and one in seven Huang–Rhys factors, moved by 10% or more. Searching 26 crossings in all coordinates changed their barriers by about 20% of their mean, and lowered 5 by over 0.1 eV. In a small cell, VASP's HSE06 repeated 172 sums of the two relaxation energies to 0.3% of their mean in the wider gaps, and to 0.5% in the narrower. In one more it ended in another electronic state, and was 55% higher. A barrier that rests on an extended curve is rough. Searching 47 defects again, with three times the random moves, found a state that was over 0.1 eV lower at 5 of their 154 stable charges (3%), all in oxides.", "definitions": "Q is the mass-weighted distance along the straight line from the higher charge's minimum (x = 0) to the lower's (x = 1). A charge's relaxation energy is its energy at the other's structure above its own minimum. Its phonon energy is from the cell's curvature along Q about that minimum, and its Huang–Rhys factor counts the phonons in its relaxation. A barrier on the curves is the least classical energy at which the two states meet, with the carrier at its band's edge. Tunnelling or a crossing off the line can make a real activation energy far lower, and a repulsive centre's field adds to it. Marcus's is (released − λ)²/4λ, for the mean relaxation energy λ, where the two are within twofold. A capture is inverted if it releases more than the final charge's relaxation energy. Light's energies are vertical ones, between the level and that band's edge. They're given where they lie in the gap and both charges keep the carrier on the defect, and don't show that it glows. A width is at half height, for a Gaussian. It takes one vibration along the line for all those in the cell, and so is narrower than they would give wherever soft and stiff ones both take part. A cross-section is for direct capture by many phonons alone, into one final structure, and is the coefficient over √(3kT/m), with the density-of-states mass. It leaves out capture through excited or hydrogen-like states, other vibrations, Auger capture and light, so a real one can be far larger. The carrier is taken to be in its band, though many oxides trap holes by themselves. A host's atom between the sites, with an empty site beside it, has sometimes just swung aside by about 1 Å, with its bonds whole. A small v is a vacancy.", "notes_with_values_in_HSE06_unless_they_name_another_method": ["Some of these results are doubtful; see the notes after them."], "band_gap_eV": {"HSE06": 5.29, "DD-r²SCAN": 5.59, "HISS": 6.02, "r²SCAN": 4.36}, "level_above_valence_band_eV": {"HSE06": 1.32, "DD-r²SCAN": 1.39, "HISS": 1.43, "r²SCAN": 0.99}, "distance_between_the_minima_u½Å": {"HSE06": 4.0, "DD-r²SCAN": 4.0, "HISS": 3.93, "r²SCAN": 4.03}, "longest_move_of_an_atom_Å": {"HSE06": 0.52, "DD-r²SCAN": 0.52, "HISS": 0.52, "r²SCAN": 0.53}, "states": [{"charge": 1, "net_spin_μB": 0, "structure_in_HSE06": "One V lies 0.53 Å from a 4-fold site of C, with 12 C at 1.75 to 2.65 Å. Only an atom's twelve nearest neighbours are counted, and others may be as near as the last.", "relaxation_energy_eV": {"HSE06": 0.34, "DD-r²SCAN": 0.31, "HISS": 0.29, "r²SCAN": 0.32}, "phonon_energy_meV": {"HSE06": 45, "DD-r²SCAN": 45, "HISS": 44, "r²SCAN": 45}, "Huang_Rhys_factor": {"HSE06": 7.6, "DD-r²SCAN": 6.8, "HISS": 6.5, "r²SCAN": 7.2}}, {"charge": 0, "net_spin_μB": 1, "structure_in_HSE06": "One V lies on a 4-fold site of C, with 12 C at 1.80 to 2.58 Å. Only an atom's twelve nearest neighbours are counted, and others may be as near as the last.", "relaxation_energy_eV": {"HSE06": 0.78, "DD-r²SCAN": 0.8, "HISS": 0.83, "r²SCAN": 0.76}, "phonon_energy_meV": {"HSE06": 34, "DD-r²SCAN": 34, "HISS": 34, "r²SCAN": 34}, "Huang_Rhys_factor": {"HSE06": 23.0, "DD-r²SCAN": 24.0, "HISS": 24.0, "r²SCAN": 23.0}}], "electron_capture": {"reaction": "V_C(+1) + e⁻ → V_C(0)", "centre": "attractive", "energy_released_eV": {"HSE06": 3.97, "DD-r²SCAN": 4.2, "HISS": 4.59, "r²SCAN": 3.37}, "barrier_on_the_curves_eV": {"HSE06": "not found, as the level stops moving", "DD-r²SCAN": "not found, as the level stops moving", "HISS": "not found, as the level stops moving", "r²SCAN": "not found, as the level stops moving"}, "emitted_light_eV": {"HSE06": 3.19, "DD-r²SCAN": 3.4, "HISS": 3.76, "r²SCAN": 2.61}, "its_width_at_0_K_eV": {"HSE06": 0.19, "DD-r²SCAN": 0.19, "HISS": 0.2, "r²SCAN": 0.18}, "absorbed_light_that_frees_the_carrier_eV": {"HSE06": 4.31, "DD-r²SCAN": 4.5, "HISS": 4.88, "r²SCAN": 3.69}, "no_cross_section": "The curves give none."}, "hole_capture": {"reaction": "V_C(0) + h⁺ → V_C(+1)", "centre": "neutral", "energy_released_eV": {"HSE06": 1.32, "DD-r²SCAN": 1.39, "HISS": 1.43, "r²SCAN": 0.99}, "barrier_on_the_curves_eV": {"HSE06": "not found, as the level stops moving", "DD-r²SCAN": "not found, as the level stops moving", "HISS": "not found, as the level stops moving", "r²SCAN": "not found, as the level stops moving"}, "emitted_light_eV": {"HSE06": 0.98, "DD-r²SCAN": 1.08, "HISS": 1.14, "r²SCAN": 0.66}, "absorbed_light_that_frees_the_carrier_eV": {"HSE06": 2.1, "DD-r²SCAN": 2.19, "HISS": 2.26, "r²SCAN": 1.75}, "no_cross_section": "The curves give none."}, "agreement_between_methods": {"the_level_lies": {"in the gap's lower half": "HSE06, DD-r²SCAN, HISS and r²SCAN"}, "the_electron's_capture_is": {"inverted": "HSE06, DD-r²SCAN, HISS and r²SCAN"}, "the_hole's_capture_is": {"inverted": "HSE06, DD-r²SCAN, HISS and r²SCAN"}, "range_of_λ_among_the_hybrids_as_percent_of_its_mean": 1}, "atoms_in_HSE06": {"orbital_that_takes_the_carrier": "By Löwdin's projections at x = 0.4 and one k-point, which can make like atoms differ, it has 84% on V1 (mostly d), and 1% on the half of the atoms that is furthest from the defect.", "bonds_and_near_distances_that_change_most_Å_from_+1_to_0": ["C10–V1 2.510 → 2.967", "C8–V1 2.510 → 2.958", "C9–V1 2.510 → 2.958", "C6–V1 2.151 → 2.576", "C7–V1 2.151 → 2.576", "C5–V1 2.151 → 2.558"], "columns": "atom | place at x = 0, in Å from the defect's middle | move to x = 1, in Å | moments at x = 0 and 1, in μB", "nearest_atoms": ["V1 | 0.00 0.00 0.00 | 0.30 -0.30 -0.30 | 0.00 0.85", "C1 | -0.71 0.71 -1.44 | -0.04 0.03 0.10 | 0.00 0.01", "C2 | 1.44 0.71 0.71 | -0.09 0.03 0.03 | 0.00 0.01", "C3 | -0.71 -1.44 0.71 | -0.04 0.10 0.03 | 0.00 0.01", "C4 | 1.20 -1.20 -1.20 | 0.16 -0.14 -0.14 | 0.00 0.01", "C5 | 0.34 1.50 1.50 | -0.03 0.01 0.01 | 0.00 0.00", "C6 | -1.50 -0.34 1.50 | -0.02 0.02 0.01 | 0.00 0.01", "C7 | -1.50 1.50 -0.34 | -0.02 0.01 0.03 | 0.00 0.01", "C8 | -0.57 2.38 0.57 | -0.02 0.00 0.01 | 0.00 0.00", "C9 | -0.57 0.57 2.38 | -0.02 0.01 0.00 | 0.00 0.00", "C10 | -2.38 0.57 0.57 | -0.01 0.02 0.02 | 0.00 0.00"]}, "curves_in_HSE06": {"columns": "x | Q in u½Å | the cell's energy in eV above its own minimum, of V_C(+1) | of V_C(0). Brackets mark a point that the curve leaves out, as one charge's electrons are changing their state there or before it, and a dash one that wasn't obtained.", "points": ["-0.66 | -2.66 | 2.603 | (3.232)", "-0.50 | -2.01 | 1.412 | (2.233)", "-0.34 | -1.38 | 0.616 | 1.562", "-0.23 | -0.93 | 0.264 | 1.232", "0.00 | 0.00 | 0.000 | 0.780", "0.20 | 0.80 | 0.123 | 0.542", "0.40 | 1.60 | 0.329 | 0.374", "0.60 | 2.40 | 0.416 | 0.218", "0.80 | 3.20 | 0.372 | 0.070", "1.00 | 4.00 | 0.342 | 0.000", "1.30 | 5.20 | 0.640 | 0.248", "1.45 | 5.82 | 1.056 | 0.625", "1.65 | 6.61 | 1.920 | 1.425", "1.85 | 7.39 | 3.193 | 2.623"]}, "host_crystal": {"primitive_cell_Å": ["0.0000 1.7799 -1.7799", "-1.7799 -1.7799 0.0000", "0.0000 1.7799 1.7799"], "supercell_matrix": [[-3, 0, 3], [-3, 0, -3], [-3, -6, -3]], "nearest_image_Å": 10.7, "means_over_directions_in_r²SCAN": {"optical_permittivity": 5.78, "static_permittivity": 5.78}, "masses_of_one_band_and_valley_in_HSE06": {"electron": {"density_of_states": 0.48, "harmonic_mean": 0.37}, "hole": {"density_of_states": 0.61, "harmonic_mean": 0.33}}}, "notes_on_the_results": {"notes_with_values_in_HSE06_unless_they_name_another_method": ["In HSE06, DD-r²SCAN, HISS and r²SCAN the level stops moving along the line before it reaches the conduction band. An excited state, which an extended curve may follow, or other motions could still take it there, so this doesn't show that electrons are captured slowly.", "In HSE06, DD-r²SCAN, HISS and r²SCAN the level stops moving along the line before it reaches the valence band. An excited state, which an extended curve may follow, or other motions could still take it there, so this doesn't show that holes are captured slowly."]}, "run_times": ["HSE06 relaxation and search for lower electronic states in our DFT code, 3 runs (216 atoms): 26 to 42 s each on one H100.", "HSE06 in our DFT code: both charges' relaxations, the points of both curves, and the searches for lower electronic states (216 atoms): 225 s on one H100.", "HSE06 relaxation of the perfect supercell, and band edges in the primitive cell, in our DFT code (216 atoms): 9 s on one H200.", "HSE06 electron–phonon couplings with the band edges in our DFT code (216 atoms): 130 s on one H100.", "DD-r²SCAN in our DFT code: both charges' relaxations, the points of both curves, and the searches for lower electronic states (216 atoms): 225 s on one H100.", "DD-r²SCAN relaxation of the perfect supercell, and band edges in the primitive cell, in our DFT code (216 atoms): 15 s on one H200.", "HISS in our DFT code: both charges' relaxations, the points of both curves, and the searches for lower electronic states (216 atoms): 393 s on one H100.", "HISS relaxation of the perfect supercell, and band edges in the primitive cell, in our DFT code (216 atoms): 27 s on one H200.", "r²SCAN in our DFT code: both charges' relaxations, the points of both curves, and the searches for lower electronic states (216 atoms): 1,337 s on 32 vCPUs (AMD EPYC 9755).", "r²SCAN relaxation of the perfect supercell, and band edges in the primitive cell, in our DFT code (216 atoms): 27 s on 32 vCPUs (Intel Xeon)."]}